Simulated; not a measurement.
{"formula": "V8Ga4CN3", "space_group": "P-3m1", "property": "magnetic ground state among collinear orders", "method": {"name": "r²SCAN", "program": "dft", "known_error": "On metals of V to Ni other than oxides and halides in our tests, it told rightly whether a magnet has a net moment or is an antiferromagnet in 82 of 96, made strong magnets' net moments 14% too large on average, and gave moments to 13 of 22 that have no magnetic order. Its competing phases and elements may have used any of our builds. Put on one zero, their energies agreed within 0.13 meV per atom in nine of ten, but about one magnetic run in fifty ended in another state."}, "notes": ["The moments are spins alone, and a site's is that within a sphere whose radius is about 0.4 of its atom's shortest bond.", "A label such as V1 counts that element's sites, in the structure's order.", "Plain r²SCAN's moments in the antiferromagnetic metals that we tested were about right where the measured ones are large, but 1 to 2 μB too high where those are about 2 μB or less. Plain r²SCAN also gives moments, small or large, to many metals that have no magnetic order."], "caution": "Some of these results are doubtful; see the notes after them.", "values": {"magnetic_order": "antiferromagnetic", "kind_of_order_is_decided_in_this_method": true, "net_moment_μB_per_formula_unit": 0.0, "site_moments_μB": {"V1": [0.05, -0.05], "V3": [0.78, -0.78], "V4": [0.64, -0.64]}, "list_of_orders": [{"order": "spins opposed in 2/3 of the V3–V3 pairs at 2.72 Å and none at 3.98 Å (0.4 μB on V)", "energy_meV_per_magnetic_atom": -1.9}, {"order": "the ground state's order (spins opposed in 1/3 of the V3–V3 pairs at 2.72 Å and all at 3.98 Å)", "energy_meV_per_magnetic_atom": -1.9}, {"order": "no moments", "energy_meV_per_magnetic_atom": 0}]}, "structure": {"cell": {"a": 2.891, "c": 25.72}, "sites": [["V", "2d", "1/3", "2/3", 0.0432], ["V", "2d", "1/3", "2/3", 0.2064], ["V", "2d", "1/3", "2/3", 0.5437], ["V", "2d", "1/3", "2/3", 0.708], ["Ga", "2d", "1/3", "2/3", 0.3741], ["Ga", "2d", "1/3", "2/3", 0.8751], ["C", "1a", 0, 0, 0], ["N", "1b", 0, 0, 0.5], ["N", "2c", 0, 0, 0.249]], "relaxed_in": "r²SCAN", "starting_structure": "a calculated one, made by putting other elements into a structure from the Materials Project or the Crystallography Open Database and relaxing it with the learned potential PET-OMat"}, "ground_state": {"method": "r²SCAN", "program": "dft", "energy_above_hull_meV_per_atom": 8}, "notes_on_the_results": {"notes": ["By their coarse meshes of k-points, the list's energies can be several meV off.", "Spins are opposed in 1/3 of the V3–V3 pairs at 2.80 Å and in 2/3 at 2.89 Å. The pairs that N bridges at over 140° are V–N–V at 4.02 Å (180°), all opposed. DFT often gives a metal weak moments that the real one lacks, so this one's may not be real.", "This is the lowest state found from 12 collinear starts. The list's distances and energies, per magnetic atom, are from rougher runs with fewer k-points, on the structure relaxed from parallel spins. With the two compared states relaxed and with the full k-points, this state lies 5.0 meV per magnetic atom below the state without moments. The atoms that count as magnetic here are half of the V.", "In its magnetic order, a distortion shifts atoms by up to 0.01 Å, which is averaged out in the structure that is given."]}}